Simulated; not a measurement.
{"property": "XPS core-level shifts at a defect", "host": "monoclinic HfO₂", "formula": "HfO2", "space_group": "P2_1/c", "defect": "Lu on a site of Hf next to an interstitial Cu", "symbol": "Lu_Hf–Cu_i(0)", "charge": 0, "series": ["Core-level shifts of Lu in monoclinic HfO₂", "Core-level shifts of Cu in monoclinic HfO₂", "Core-level shifts of the host's atoms around a guest on a site of Hf next to an interstitial Cu in monoclinic HfO₂"], "method": "Every value is calculated by DFT, and not measured, in the plane-wave PAW program VASP 6.6.1. The cell has 144 sites, on a lattice from r²SCAN in our DFT code, with one mean-value k-point, a cutoff of 410 eV, a finer grid for the density than usual and the PAW files Cu, Hf_sv_GW, Lu and O. The start is the lowest state of this charge in an earlier search of many sites, shapes and spins, in r²SCAN and HSE06. Its relaxation is in the meta-GGA r²SCAN, as a closed shell. That state's bonds, charges and core levels are used to choose at most three atoms, within 5.5 Å of the defect. On that structure, r²SCAN, the screened hybrid HSE06 and the GGA PBEsol give each one's binding energy as the difference of two total energies (ΔSCF), without and with a whole core hole. Its electron leaves the cell, the valence electrons relax, and the atoms and the other core electrons are held. The hole has no spin, and there is no spin–orbit coupling. Such an energy holds a constant of the PAW file, so only its shift is given, from a reference in the same supercell. Our own code aligns each cell with the perfect one by its far atoms' core levels, and takes out the potential of a charged defect's images, as Kumagai and Oba's point charges (Phys. Rev. B 89, 195205) in the crystal's calculated static permittivity. Bader charges are from critic2, with the smooth valence density summed in the whole density's basins, so they can differ from all-electron ones. The warm-ups start from neutral atoms' density, which in a charged cell draws a harmless warning from VASP's mixer (BRMIX).", "definitions": "A positive shift is to a higher binding energy. It's that between two peaks of one sample, with one Fermi level, in the limit of few defects. A defect that moves the Fermi level also moves all the peaks together, which isn't counted. A charged defect's own potential is counted, with no screening by free carriers or by a nearby defect of the other sign. The initial-state part is from the Kohn–Sham core level in the ground state, and the screening part is the rest, which is negative where the electrons screen the hole better than at the reference. The final state is the one that an SCF with a closed shell reached, and there are no satellites, widths or intensities. Few atoms lie beside a dilute defect, so a shift doesn't show that its peak could be seen. A small v is a vacancy.", "lab_check": "This method missed its lab check, whose mark was a mean miss of 25%. On 36 shifts of a host's atom with one or two known bonds changed, r²SCAN's mean miss was 0.63 eV, or 56% of the measured shifts' mean size (59% in HSE06 and 52% in PBEsol). Of the 34 that were measured at 0.3 eV or more, it gave 33 the right sign and 1 almost no shift, but it gave the smaller shift of Si–H in silicon the wrong sign. All are lines of O, C, Si, Ge or As, so no metal's line was checked, and none was measured at a lone defect in a bulk crystal. They are of the same bond at a surface, at an interface or in a film, where its strain, screening and charge differ. Our shift was too large in 13 of the 14 where our defect was charged (mostly O–H), and too small in 15 of the 22 where it was neutral. On 6 shifts between two forms of a guest, mostly in heavily doped or implanted samples, r²SCAN's mean miss was 2.55 eV (89%), with every sign right. Most of that miss is from two shifts in SiO₂ between forms of opposite charge, which it made about 2.5 times too large.", "known_error": "In our tests in r²SCAN, a cell about twice as large moved 35 shifts at 16 charged defects by a mean 0.02 eV (1.5% of their mean size) and at most 0.08, and 12 shifts at 6 neutral ones by a mean 0.04 eV (6%) and at most 0.15, at a deep defect in silicon. A cutoff of 600 eV with harder PAW files for the light elements moved 20 shifts by a mean 0.01 eV (0.7%). Like atoms' core levels in the perfect cells differ by up to 0.04 eV, and mostly by under 0.01, so a shift of under 0.1 eV means little. Searching 61 defects again, with three times the random moves, found a lower state at 7 of their 183 stable charges (4%).", "lines": [{"line": "Lu 4d", "atom": "Lu1", "which": "the defect's own Lu", "neighbours_in_r²SCAN": "7 O at 2.20 to 2.30 Å and 1 Cu at 2.70 Å", "Bader_charge_in_r²SCAN_e": 2.17, "against": "the line of Lu_Hf(-1) in the same crystal", "shift_eV": {"r²SCAN": 0.3, "HSE06": 0.31, "PBEsol": 0.27}, "agreement_between_methods": "The three methods agree on the sign. They span 0.04 eV, or 14% of their mean size.", "parts_in_r²SCAN_eV": {"initial_state": 0.4, "screening": -0.1}, "alignment_and_images_included_in_r²SCAN_eV": 0.27, "reference_sites_in_r²SCAN": [{"neighbours": "7 O at 2.14 to 2.33 Å", "Bader_charge_e": 2.2}]}, {"line": "Cu 2p", "atom": "Cu2", "which": "the defect's own Cu", "neighbours_in_r²SCAN": "4 O at 1.89 to 2.38 Å, 3 Hf at 2.60 to 2.83 Å and 1 Lu at 2.70 Å", "Bader_charge_in_r²SCAN_e": 0.63, "against": "the line of Cu_Hf(-3) in the same crystal", "shift_eV": {"r²SCAN": 3.0, "HSE06": 3.07, "PBEsol": 2.88}, "agreement_between_methods": "The three methods agree on the sign. They span 0.19 eV, or 6% of their mean size.", "parts_in_r²SCAN_eV": {"initial_state": 3.33, "screening": -0.33}, "alignment_and_images_included_in_r²SCAN_eV": 0.66, "reference_sites_in_r²SCAN": [{"neighbours": "4 O at 1.96 to 2.48 Å", "Bader_charge_e": 0.78}]}, {"line": "O 1s", "atom": "O3", "which": "the O whose bonds the defect changes most, or one of several such, which is on or near a site of its own, 1.9 Å from the nearest part of the defect", "neighbours_in_r²SCAN": "1 Cu at 1.89 Å, 2 Hf at 2.06 to 2.16 Å and 1 Lu at 2.22 Å", "Bader_charge_in_r²SCAN_e": -1.28, "against": "the line of O on the same kind of site in the perfect crystal", "shift_eV": {"r²SCAN": 0.43, "HSE06": 0.4, "PBEsol": 0.47}, "shift_from_the_mean_line_of_all_its_sites_eV": {"r²SCAN": 0.19, "HSE06": 0.14, "PBEsol": 0.23}, "agreement_between_methods": "The three methods agree on the sign. They span 0.07 eV, or 16% of their mean size.", "parts_in_r²SCAN_eV": {"initial_state": 0.5, "screening": -0.07}, "alignment_and_images_included_in_r²SCAN_eV": 0.01, "reference_sites_in_r²SCAN": [{"share": 0.5, "neighbours": "4 Hf at 2.14 to 2.25 Å", "Bader_charge_e": -1.36, "shift_from_the_mean_eV": 0.24}, {"is_this_atom's": true, "share": 0.5, "neighbours": "3 Hf at 2.04 to 2.14 Å", "Bader_charge_e": -1.3, "shift_from_the_mean_eV": -0.24}]}], "structure_in_r²SCAN": {"shape": "One Lu lies on a 7-fold site of Hf, with 7 O at 2.20 to 2.30 Å and 1 Cu at 2.70 Å. One Cu lies between the sites, with 4 O at 1.89 to 2.38 Å, 3 Hf at 2.60 to 2.83 Å and 1 Lu at 2.70 Å. Those two atoms are 2.70 Å apart.", "largest_force_eV_per_Å": 0.03, "triplet_above_the_closed_shell_at_this_structure_and_k_point_eV": 3.62, "nearest_and_most_shifted_atoms": {"columns": "atom, x, y and z (Å from the defect's middle), Bader charge (e), and initial-state shift (eV; Cu 2p, Hf 4f, Lu 4d and O 1s) from its own site in the perfect crystal, or for one of the defect's own atoms from its reference", "rows": ["Lu1 -1.272 0.066 0.442 +2.17 +0.40", "Cu2 1.272 -0.066 -0.442 +0.63 +3.33", "O3 0.583 1.252 0.731 -1.28 +0.50", "O4 2.830 -0.958 -1.258 -1.34 +0.62", "O5 0.030 -1.596 -0.288 -1.30 +0.24", "O6 -2.805 -1.135 1.455 -1.36 -0.21", "O7 -1.816 1.582 -1.075 -1.36 -0.22", "O8 -0.358 -0.614 2.369 -1.31 -0.24", "O9 -2.289 1.659 1.641 -1.35 -0.10", "O10 -2.302 -1.038 -1.288 -1.37 -0.18", "O11 2.427 -1.103 1.357 -1.37 +0.15", "O12 1.058 1.995 -1.963 -1.30 +0.14", "Hf13 2.266 0.529 -2.771 +2.60 -0.01", "O14 0.519 -0.600 -2.927 -1.31 +0.09", "Hf15 1.788 -2.671 -0.026 +2.61 -0.02", "O16 3.414 1.558 -1.066 -1.36 +0.00"]}, "references": {"Cu_Hf(-3)": "One Cu lies 0.73 Å from a 7-fold site of Hf, with 4 O at 1.96 to 2.48 Å.", "Lu_Hf(-1)": "One Lu lies on a 7-fold site of Hf, with 7 O at 2.14 to 2.33 Å."}, "primitive_cell_Å": ["5.1136 0.0000 -0.0068", "0.0000 5.1816 0.0000", "-0.8647 0.0000 5.2237"], "supercell_matrix": [[-1, 2, -1], [1, 2, 1], [2, -1, -1]], "nearest_image_Å": 12.4}, "run_times": ["r²SCAN relaxation in VASP, with core levels and a triplet's single point, 3 runs (144 to 145 atoms): 1,191 to 3,014 s each on 16 vCPUs (AMD EPYC, Intel Xeon).", "r²SCAN relaxation of the perfect cell in VASP, with core levels (144 atoms): 401 s on 16 vCPUs (AMD EPYC).", "r²SCAN single point in VASP, and its Bader charges in critic2, 4 runs (144 to 145 atoms): 417 to 600 s each on 16 vCPUs (AMD EPYC).", "r²SCAN single points without a core hole and with each, in VASP, from a semilocal warm-up, 4 runs (144 to 145 atoms): 464 to 1,558 s each on 16 vCPUs (AMD EPYC).", "HSE06 single point without a core hole, in VASP, from a semilocal warm-up, 4 runs (144 to 145 atoms): 1,545 to 2,017 s each on 16 vCPUs (AMD EPYC).", "HSE06 single point with a core hole, in VASP, from a semilocal warm-up, 7 runs (144 to 145 atoms): 1,078 to 2,446 s each on 16 vCPUs (AMD EPYC, Intel Xeon).", "PBEsol single points without a core hole and with each, in VASP, from a semilocal warm-up, 4 runs (144 to 145 atoms): 318 to 1,592 s each on 16 vCPUs (AMD EPYC).", "PBEsol single point without a core hole, in VASP, from a semilocal warm-up (144 atoms): 178 s on 16 vCPUs (AMD EPYC)."]}